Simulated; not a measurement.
{"property": "core-level binding energies and their shifts (XPS)", "surface": "hydroxylated monoclinic HfO₂(-111), with 2.3 terminal OH and 2.3 bridging OH per nm²", "species": "benzaldehyde (benzaldehyde), adsorbed whole. Its O is bonded to 1 Hf of the surface.", "structure_from": "r²SCAN+rVV10 in our DFT code relaxed it, after a search with a learned potential. It's the lowest structure found in which the adsorbate stays whole, and its reactions, which may lead lower, weren't searched for. In that functional it lies at -1.47 eV from the clean slab and the free adsorbate.", "series": ["Core levels after adsorption of aldehydes and ketones on hydroxylated monoclinic HfO₂(-111), with 2.3 terminal OH and 2.3 bridging OH per nm², changing the groups on the carbonyl", "Core levels after adsorption of substituted benzenes on hydroxylated monoclinic HfO₂(-111), with 2.3 terminal OH and 2.3 bridging OH per nm², changing the substituent", "Core levels after adsorption of benzaldehyde on hydroxylated crystalline oxides, changing the oxide", "Core levels after adsorption of benzaldehyde on the metals, nitrides and oxides that meet in selective deposition, changing the surface"], "slab": "The slab was cut from the bulk crystal, with 3 trilayers, of which the lowest is held. Water was split on it, at places that were sought with the learned potential PET-MAD and ranked in r²SCAN+rVV10. Its back has the same ending, which is held too. Here its cell has 18 H, 79 O, 36 Hf and 7 C in all, on 1.31 nm², which makes 0.76 of the added species per nm². A terminal OH can lean over to bridge two Hf at almost no change of energy, so an adsorbate can move it. On the like face of ZrO₂ every OH is bridging.", "definition": "A binding energy is the energy that takes one electron out of that atom's core shell, with the other electrons relaxed and the nuclei held, as in the main line of an X-ray photoelectron spectrum (XPS). It counts from the clean face's vacuum level, with the substrate's own lines held where they are on the clean face, as spectra are aligned in practice. A measured spectrum counts from the sample's Fermi level, and so lies several eV lower, so it's the distances between the lines here, the substrate's included, that compare with one. A shift is this line less the other, so that a positive one is a higher binding energy. Its initial-state part is the change in the depth of the shell's Kohn–Sham level without a hole, and its final-state part is the rest, which is negative where the hole is better screened. Satellites, multiplets and vibrations are left out.", "method": "Plane-wave PAW DFT in VASP 6.6.1, in r²SCAN, HSE06 and PBEsol, all on that one structure, with a cutoff of 450 eV, real-space projectors, Gaussian smearing of 0.05 eV, the Γ point, and the Coulomb kernel cut off across the vacuum. The PAW files are H, O, Hf_sv_GW and C. Each energy is the difference of two self-consistent total energies, with and without the hole (ΔSCF). The hole is spherical and has no spin, and the rest of the core is frozen. The runs have no spin. The electron leaves the slab. Our own classical correction turns the thin slab, with a hole in every cell, into a thick solid with one hole. It treats the hole as a charge in a layered dielectric (after Komsa and Pasquarello, Phys. Rev. Lett. 110, 095505, 2013), whose permittivity is the slab's own answer to a field in r²SCAN. With a hole the bands' fillings are held, with few or no empty bands, so VASP's warnings of too few bands and of their order are expected. The energy is minimised until a step gains under 3 meV, or for at most 16 steps (twice, if those still gain over 30), in PBEsol from the ground state's orbitals, and then in each other functional from the last one's. That aims at the state which grows out of the ground state, though where the hole pulls an empty level down, electrons can drift into it. Charges are Bader's, from critic2, and count the hole's own. They're only a rough guide to a shift, since a hole makes its atom's basin swell, and the border between two atoms of one element moves easily. So a species' gain of Bader electrons overstates what the hole draws from the slab, most of all where its atom is bonded to the surface. A bond here is a distance within about 0.4 Å of the sum of two covalent radii.", "scale": "The calculation gives only differences, so each functional is made to match one measured line of each element, which no shift depends on: O 1s at 539.9 eV in H2O gas (as given by Ozaki et al., 2016); C 1s at 290.84 eV in CH4 gas (as given by Wang and Chong, 2025); Hf 4f7/2 at 14.2 eV from the Fermi level in hafnium (as given by the X-Ray Data Booklet), with HSE06 made to match r²SCAN on HfCl4 gas instead. ", "known_errors": "Our lab check was on OH, water and small molecules on oxides, half of them on TiO₂. r²SCAN missed 14 measured shifts between two lines of one element in one sample by 0.30 eV on average, or 11% of their mean size (HSE06 by 0.31 eV and PBEsol by 0.29 eV), and by 1.1 at most, and had the right sign in 14 of the 14 of 0.2 eV or more. It missed 4 distances between lines of unlike elements by 0.34 eV on average, or 0.16% (HSE06 by 0.26 eV and PBEsol by 0.53 eV), and by 0.5 at most. That met our own marks. It had no case like this one, with such a species on this sort of substrate, so these values' errors may be larger. A transition metal's own line in a compound is less sure: r²SCAN missed 6 measured shifts of Ti, Cr, Fe and Co between gases by 0.45 eV on average, or 18% (HSE06 by 0.30 eV). The scale of Hf is set in a metallic crystal, and carries over to other materials less well. On such scales r²SCAN's binding energies of gases were off from measurements by -0.1 to +0.1 eV for Sn, -1.2 to -0.3 eV for Ti, -1.1 to -0.3 eV for Cr, +0.3 to +0.4 eV for Fe and +0.2 to +0.9 eV for Co (at most 0.3%), and no other element was tested. A distance between such a line and another element's has that error too, and shifts between like compounds should be surer. On the molecules by which we chose the PAW files, r²SCAN's shifts differed on average from those of all-electron PySCF, whose whole core relaxes, by 0.03 eV for O (2%; 8 molecules; 0.05 eV in the final-state part alone), 0.05 eV for C (1%; 10 molecules; 0.03 eV in the final-state part alone) and 0.04 eV for Hf (2%; 3 molecules; 0.25 eV in the final-state part alone). In tests on a few insulators and semiconductors, a line moved by 0.03 eV on average and 0.16 at most with the holes twice as far apart, at the same coverage (21 holes, in PBEsol); by 0.03 eV on average and 0.10 at most with a thicker slab (9 holes, in PBEsol); by 0.01 eV on average and 0.08 at most with a finer k-mesh (15 holes, in PBEsol); by 0.03 eV on average and 0.13 at most with a cutoff of 600 eV and exact projectors (9 holes, in r²SCAN). Between our thin slabs of one compound, the distance of the substrate's own lines from each other varies by up to about 0.4 eV (0.7 in SrTiO₃). No shift of a surface species from a free molecule was checked against measurements, and such a one also has the error of the face's vacuum level. The lines are for this coverage, and include the field of the species in the other cells. In three PBEsol tests outside metals, a quarter of the coverage moved a line by 0.14 to 0.37 eV, or 14 to 27% of the species' change to the vacuum level. A line also depends on its structure: bonds 0.02 Å shorter moved one molecule's Hf 4f by 0.22 eV.", "substrate": {"about": "Its own lines are of a hole on one atom near the clean slab's middle, which is only 5 Å under its outermost atoms, moved by their initial-state shifts to the mean of that element's atoms there.", "binding_energy_eV": {"Hf 4f7/2": {"r²SCAN": 21.33, "HSE06": 21.31, "PBEsol": 20.97}, "O 1s": {"r²SCAN": 535.2, "HSE06": 535.2, "PBEsol": 535.35}}, "standard_deviation_of_those_atoms'_levels_in_r²SCAN_eV": {"Hf": 0.05, "O": 0.21}, "electronic_permittivity_in_the_slab's_middle_in_r²SCAN": 4.5, "change_of_the_vacuum_level_from_the_clean_face's_in_r²SCAN_eV": -0.9}, "lines": [{"line": "O 1s", "atom": "O1", "which_is": "O in benzaldehyde, bonded to C, and to Hf of the surface", "atoms_like_it_with_itself": 1, "bond_lengths_ang": {"C": [1.23], "surface Hf": [2.28]}, "height_over_the_clean_face's_outermost_heavy_atom_ang": 0.6, "binding_energy_eV": {"r²SCAN": 537.97, "HSE06": 537.98, "PBEsol": 537.98}, "shifts": [{"from": "the substrate's own line", "eV": {"r²SCAN": 2.77, "HSE06": 2.78, "PBEsol": 2.63}, "initial-state_part_in_r²SCAN_eV": 2.05, "final-state_part_in_r²SCAN_eV": 0.72}, {"from": "free benzaldehyde's O bonded to C", "eV": {"r²SCAN": 0.57, "HSE06": 0.58, "PBEsol": 0.48}, "initial-state_part_in_r²SCAN_eV": 1.88, "final-state_part_in_r²SCAN_eV": -1.31}], "in_r²SCAN": {"bader_charge_without_and_with_the_hole_e": [-1.2, -0.73], "species'_gain_of_bader_electrons_with_the_hole": 0.15, "correction_for_the_hole's_images_already_included_eV": 2.73}}, {"line": "C 1s", "atom": "C2", "which_is": "C in benzaldehyde, bonded to H, O and C", "atoms_like_it_with_itself": 1, "bond_lengths_ang": {"H": [1.1], "O": [1.23], "C": [1.45]}, "height_over_the_clean_face's_outermost_heavy_atom_ang": 1.5, "rerun": "So r²SCAN and HSE06 were run again from r²SCAN's own ground state, which stops sooner, with less of that transfer, and those are the values here. Where a transfer is real, the first value may be the better one. PBEsol's correction for the images takes the new dipole too. At first r²SCAN gave 292.84 eV.", "doubt": "Its energy was slow to settle, probably as electrons drifted into a level that the hole pulls down. So every functional's value may include some or all of that transfer, and a measured line may be split, or lie higher. ", "binding_energy_eV": {"r²SCAN": 293.06, "HSE06": 293.39, "PBEsol": 292.86}, "shifts": [{"from": "free benzaldehyde's C bonded to H, O and C", "eV": {"r²SCAN": 0.03, "HSE06": 0.14, "PBEsol": -0.12}, "initial-state_part_in_r²SCAN_eV": 1.69, "final-state_part_in_r²SCAN_eV": -1.66}], "in_r²SCAN": {"bader_charge_without_and_with_the_hole_e": [0.9, -0.14], "species'_gain_of_bader_electrons_with_the_hole": 0.26, "correction_for_the_hole's_images_already_included_eV": 2.73}}, {"line": "C 1s", "atom": "C3", "which_is": "C in benzaldehyde, bonded to H and 2 C", "atoms_like_it_with_itself": 5, "bond_lengths_ang": {"H": [1.08], "C": [1.39, 1.39]}, "height_over_the_clean_face's_outermost_heavy_atom_ang": 2.8, "binding_energy_eV": {"r²SCAN": 290.67, "HSE06": 290.73, "PBEsol": 290.67}, "shifts": [{"from": "free benzaldehyde's C bonded to H and 2 C (the mean of 5 such atoms, at 290.73 eV in r²SCAN, which lie from 290.63 to 290.79)", "eV": {"r²SCAN": -0.07, "HSE06": -0.04, "PBEsol": -0.14}, "initial-state_part_in_r²SCAN_eV": 0.92, "final-state_part_in_r²SCAN_eV": -0.99}], "in_r²SCAN": {"bader_charge_without_and_with_the_hole_e": [0.02, -1.23], "species'_gain_of_bader_electrons_with_the_hole": 0.12, "range_of_the_like_atoms'_initial-state_shifts_from_this_one_eV": [-0.17, 0.24], "correction_for_the_hole's_images_already_included_eV": 2.91}}, {"line": "C 1s", "atom": "C4", "which_is": "C in benzaldehyde, bonded to 3 C", "atoms_like_it_with_itself": 1, "bond_lengths_ang": {"C": [1.4, 1.4, 1.45]}, "height_over_the_clean_face's_outermost_heavy_atom_ang": 1.8, "binding_energy_eV": {"r²SCAN": 290.83, "HSE06": 290.9, "PBEsol": 290.85}, "shifts": [{"from": "free benzaldehyde's C bonded to 3 C", "eV": {"r²SCAN": 0.05, "HSE06": 0.07, "PBEsol": -0.04}, "initial-state_part_in_r²SCAN_eV": 1.12, "final-state_part_in_r²SCAN_eV": -1.07}], "in_r²SCAN": {"bader_charge_without_and_with_the_hole_e": [-0.1, -1.24], "species'_gain_of_bader_electrons_with_the_hole": 0.13, "correction_for_the_hole's_images_already_included_eV": 2.82}}, {"line": "Hf 4f7/2", "atom": "Hf5", "which_is": "surface Hf bonded to 6 O, and to O of the species", "atoms_like_it_with_itself": 1, "bond_lengths_ang": {"O": [2.05, 2.06, 2.15, 2.15, 2.18, 2.24], "species O": [2.28]}, "height_over_the_clean_face's_outermost_heavy_atom_ang": -1.6, "binding_energy_eV": {"r²SCAN": 21.64, "HSE06": 21.65, "PBEsol": 21.27}, "shifts": [{"from": "the substrate's own line", "eV": {"r²SCAN": 0.31, "HSE06": 0.35, "PBEsol": 0.29}, "initial-state_part_in_r²SCAN_eV": 0.21, "final-state_part_in_r²SCAN_eV": 0.1}], "in_r²SCAN": {"bader_charge_without_and_with_the_hole_e": [2.69, 2.84], "correction_for_the_hole's_images_already_included_eV": 2.38}}], "agreement_of_the_functionals": {"shifts_whose_sign_they_agree_on": 3, "shifts_whose_sign_they_disagree_on": 1, "other_shifts_within_0.1_eV_of_zero_in_one_or_more": 2, "their_mean_span": "0.13 eV, or 20% of the shifts' mean size"}, "clean_face's_top_atoms'_binding_energies_in_r²SCAN_eV": ["O bonded to H and Hf, 0.0 Å deep: 535.96", "Hf bonded to 7 O, 1.9 Å deep: 21.28", "Hf bonded to 7 O, 2.2 Å deep: 21.59", "O bonded to H and 2 Hf, 0.6 Å deep: 536.22", "O bonded to 3 Hf, 1.3 Å deep: 534.75", "O bonded to 3 Hf, 1.2 Å deep: 535.15", "Hf bonded to 6 O, 1.9 Å deep: 21.52", "O bonded to 4 Hf, 2.8 Å deep: 535.51", "O bonded to 3 Hf, 2.0 Å deep: 534.75", "O bonded to 3 Hf, 1.7 Å deep: 535.11", "O bonded to 3 Hf, 3.2 Å deep: 535.19"], "structure": {"about": "In Å, with z along the outward normal. The atoms with lines are numbered, and the rest of the species and the slab's nearest atoms follow.", "cell_ang": [[11.87, 0.0, 0.0], [-4.945, 11.033, 0.0], [0.0, 0.0, 25.0]], "atoms": ["O1 0.00 0.00 0.00", "C2 -0.52 0.74 0.83", "C3 -0.58 4.20 2.21", "C4 -0.08 2.08 1.16", "Hf5 0.64 -0.08 -2.19", "C 1.13 2.61 0.66", "C 1.45 3.93 0.91", "C 0.60 4.72 1.68", "C -0.92 2.87 1.95", "H -1.41 0.38 1.37", "H 1.82 1.98 0.11", "H 2.36 4.35 0.50", "H 0.86 5.76 1.86", "H -1.24 4.82 2.79", "H -1.84 2.46 2.33", "O 1.64 -1.00 -3.73", "O 1.91 1.51 -2.51", "O 3.71 1.45 -0.59", "O -1.14 -0.04 -3.40", "O 2.40 -0.89 -1.24", "O -0.28 -2.05 -2.00", "O -0.45 1.84 -1.84", "H -1.18 5.05 -0.11", "H 2.92 -0.17 -0.82", "H 4.55 1.40 -0.13", "O -3.93 -4.53 -1.23", "H -1.77 -2.24 -0.13", "O 2.83 3.89 -2.31", "Hf 0.80 3.35 -2.54", "O -1.99 5.12 -0.62", "O 0.37 5.37 -1.93", "Hf 3.38 -1.88 -2.84", "Hf 3.91 2.04 -2.54", "Hf -2.35 -1.64 -2.55", "H -3.41 -3.78 -0.85", "H -2.75 3.59 -0.87", "O -2.61 -2.19 -0.60", "Hf -2.23 1.80 -2.86"]}, "run_times": ["the ground state of a slab in VASP, in PBEsol and then r²SCAN and then HSE06, with its answer to a field (140 atoms): 3,317 s on 16 vCPUs (Intel Xeon).", "a core hole of a slab in VASP, in PBEsol and then r²SCAN and then HSE06, 5 runs (140 atoms): 2,250 to 3,296 s each on 16 vCPUs (AMD EPYC, Intel Xeon).", "a core hole of a slab in VASP, in r²SCAN and then HSE06 (140 atoms): 3,366 s on 16 vCPUs (AMD EPYC)."]}